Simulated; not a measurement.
{"material": "amorphous Al₃₀Mg₂₈Si₂₇Zr₁₅ oxynitride with 50% N", "nominal_atomic_percent": {"Al": 13.3, "Mg": 12.41, "N": 27.84, "O": 27.84, "Si": 11.97, "Zr": 6.65}, "how_its_cells_were_made": "The learned potential PET-MAD-S 1.6 cooled 6 melts of about 98 atoms (starting temperature 3500 to 4100 K) at 78 to 91 K/ps, with its pressure corrected to DFT's, to 45% of their starting temperature, and then to 300 K in a few ps. VASP, in r²SCAN+rVV10 without spin, then relaxed each glass's atoms and volume at 0 K. Springs kept the hot anions from pairing. So fast a quench leaves more disorder than a real glass has, and the composition may really crystallise or unmix.", "cell": "Number 3 of 6. One cell's values scatter about the glass's.", "atoms_in_the_cell": {"Al": 13, "Mg": 12, "N": 27, "O": 27, "Si": 12, "Zr": 6}, "structure": {"method": "A learned potential's quench, last relaxed in r²SCAN+rVV10 by our DFT code.", "cubic_cell_side_angstrom": 10.549, "positions_angstrom": {"Al": [[10.35, 0.64, 2.16], [6.29, 0.48, 10.41], [3.92, 9.8, 6.07], [6.06, 2.94, 2.44], [4.51, 1.32, 7.94], [8.45, 2.4, 1.6], [4.21, 0.89, 3.43], [0.6, 7.97, 3.07], [1.15, 8.57, 5.83], [6.72, 4.76, 4.46], [2.2, 2.5, 1.85], [8.9, 10.47, 10.14], [0.97, 9.2, 0.25]], "Mg": [[3.72, 7.15, 4.01], [8.79, 9.77, 5.24], [9.7, 5.93, 5.58], [3.01, 7.95, 8.53], [5.35, 5.85, 9.11], [5.5, 3.24, 10.22], [1.57, 10.5, 3.86], [6.14, 1.71, 5.52], [9.39, 1.41, 7.4], [0.7, 3.07, 4.57], [3.41, 0.6, 0.03], [7.39, 0.01, 2.49]], "N": [[4.64, 2.95, 7.12], [2.43, 8.01, 10.52], [1.89, 3.95, 7.92], [8.11, 6.63, 2.15], [7.57, 0.41, 8.95], [5.43, 0.08, 6.99], [9.81, 1.25, 0.51], [0.71, 9.6, 2.1], [0.61, 6.63, 1.77], [7.51, 6.32, 5.02], [7.78, 8.81, 7.07], [3.26, 0.1, 4.66], [4.75, 5.16, 3.93], [6.74, 1.82, 1.15], [2.39, 9.2, 7.11], [3.39, 6.31, 1.67], [4.96, 8.36, 5.3], [2.69, 1.33, 7.58], [9.4, 3.84, 0.74], [1.66, 2.94, 0.13], [5.02, 2.48, 3.9], [9.82, 8.88, 10.06], [10.0, 2.89, 8.83], [8.47, 6.64, 9.24], [6.73, 4.07, 8.77], [7.51, 8.89, 3.83], [2.58, 3.4, 5.31]], "O": [[0.09, 7.43, 6.7], [0.04, 10.44, 7.76], [5.76, 0.04, 3.55], [9.74, 7.36, 4.03], [5.0, 8.21, 2.75], [0.01, 2.61, 6.31], [8.86, 1.18, 2.95], [1.83, 10.41, 9.66], [4.9, 1.48, 9.63], [3.41, 1.25, 1.86], [10.23, 4.64, 4.09], [1.59, 5.54, 10.05], [6.01, 7.02, 0.11], [5.23, 4.15, 1.42], [0.95, 1.84, 2.93], [3.94, 4.43, 9.67], [5.49, 5.54, 7.01], [0.16, 9.78, 4.99], [1.87, 7.79, 4.35], [6.85, 3.62, 5.88], [7.59, 9.75, 0.72], [2.96, 3.86, 2.73], [7.47, 3.79, 3.08], [4.94, 9.9, 0.31], [7.89, 0.76, 6.23], [9.76, 4.92, 7.34], [4.88, 7.61, 8.28]], "Si": [[2.35, 4.16, 9.58], [5.96, 4.0, 7.22], [0.24, 3.65, 7.53], [4.16, 5.0, 2.28], [10.49, 2.69, 10.44], [7.08, 10.37, 7.42], [5.81, 8.99, 3.95], [1.95, 6.55, 0.76], [1.67, 0.01, 7.97], [2.9, 2.93, 6.91], [3.85, 3.66, 4.29], [8.11, 7.3, 3.74]], "Zr": [[8.62, 4.61, 9.18], [7.98, 7.67, 0.42], [6.17, 7.44, 6.65], [9.44, 8.11, 8.16], [4.48, 8.04, 0.8], [9.7, 5.29, 2.31]]}}, "density": {"method": "The volume that VASP's r²SCAN+rVV10 gave after the learned potential's quench.", "known_error": "It was 4% from the measured density (root mean square) in 45 oxide glasses and dense films.", "g_per_cm3": 3.31}, "thermal_conductivity": {"method": "Calculated by the harmonic theory of Allen and Feldman, in r²SCAN+rVV10 without spin, by our plane-wave PAW DFT code. That relaxed the cell's atoms again at its volume, to 0.003 eV/Å, and found its force constants by perturbation theory, at 500 eV and Γ. They were interpolated to 4×4×4 wavevectors, with the long-ranged forces of the Born charges. A mode's diffusivity sums its couplings to the others by the heat flux, and we gave that sum's delta function a Gaussian's standard deviation of 1.5 meV, which is four spacings of the lower half of the modes. The modes have Bose–Einstein statistics, and the structure is frozen at every temperature. Anharmonicity, the long free paths of sound waves, any electrons' heat and a film's interfaces are left out.", "known_error": "It usually reads low, and it failed its check on films. For about 55 bulk oxide glasses at room temperature, it gave a median 0.8 of the measured value, and 0.65 to 1.1 for eight in ten. About a quarter of those were measured as diffusivities, which we multiplied by our own heat capacities. For 19 oxide and nitride films the median was 0.8 too, but that range was 0.5 to 1.6, and it predicted the changes between one laboratory's films no better than assuming none. In–Zn and In–Ga–Zn oxides read 0.45 to 0.75, and no oxide of Hf or Zr could be checked. Other temperatures are nearly unchecked, and the cold values can be much lower still, as Si₃N₄'s was at 100 K.", "at_300_k_w_per_m_k": 1.12, "along_x_y_and_z_at_300_k_w_per_m_k": [1.14, 1.06, 1.15], "by_temperature_w_per_m_k": {"100 K": 0.473, "150 K": 0.718, "200 K": 0.897, "250 K": 1.02, "300 K": 1.12, "400 K": 1.24, "500 K": 1.3, "600 K": 1.35}}, "dielectric_response": {"method": "Perturbation theory in r²SCAN+rVV10 by our DFT code, on a shifted 2×2×2 mesh, with the ions' part from the harmonic modes at Γ. One soft mode can dominate that part in a cell.", "known_error": "These weren't themselves checked against measurements. In 356 oxide cells both constants were a median 2% above those of a method in VASP, whose static constant erred by about 25% against measured oxides. That one was 1.6 to 1.8 times too high for five of nine films with much La or Zr, and only 0.4 to 0.6 of the four highest measured constants, those of Nb₂O₅, SrTa₂O₆, LaLuO₃ and a bismuth borate.", "electronic_dielectric_constant": 3.73, "static_dielectric_constant": 11.6, "mean_born_charges_e": {"Al": 2.65, "Mg": 2.08, "N": -2.46, "O": -2.05, "Si": 3.09, "Zr": 4.23}}, "run_times": ["r²SCAN+rVV10 relaxation, perturbation theory with a field and Allen–Feldman sums in our DFT code (97 atoms): 374 s on 16 vCPUs (AMD EPYC)."]}